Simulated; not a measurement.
{"formula": "Hf2Cr3Ir", "space_group": "P6_3/mmc", "property": "relaxed structure and formation energy", "method": {"name": "r²SCAN", "program": "our DFT code", "known_error": "On magnetic metals in our tests, it missed measured formation enthalpies by 0.08 eV per atom and volumes by 2% on average. Its competing phases and elements may have used any of our builds. Put on one zero, their energies agreed within 0.13 meV per atom in nine of ten, but about one magnetic run in fifty ended in another state."}, "notes": ["A learned potential took the relaxation's first steps, and DFT finished it. No distortion of lower symmetry was looked for, except any that an order of spins or orbitals brings, so the crystal may be unstable against one.", "The values with spin–orbit coupling rest on a further run, with no atom moved and the spins started along c. All the others leave it out. In our tests on six compounds, our DFT code and VASP differed by 0.01 eV per atom on average in the coupling's effect on the formation energy.", "The hull is built from a list of measured and predicted phases of these elements, in the same method. Most of those were relaxed by a learned potential and then loosely by DFT, which in a few left the potential's cell as it was.", "In our tests the cohesive energies of 22 transition metals missed by 0.4 eV per atom on average, and a compound carries its elements' errors in proportion.", "The states at the Fermi level are averaged over about 0.1 eV.", "The formation energy is relative to hcp Hf, antiferromagnetic bcc Cr and fcc Ir.", "Our list of phases has no other structure of this formula, so none was compared.", "r²SCAN puts the magnetic metals Cr, Fe and Co too low in energy beside many of their compounds, so one that has been made can seem unstable, most of all where that element is among its competing phases. In our tests, the formation energies of CoSb, Co₂P, Zr₂Co, HfCo₂, FeGe, FeSi and Cr₃Si lay about 0.1 to 0.2 eV per atom above measured ones, but those of Pt's alloys with Cr or Fe (CrPt₃, FePt, FePt₃ and Fe₃Pt) lay about as far below.", "A non-collinear magnetic order, of which none was calculated, may be lower.", "r²SCAN can give a metal moments that are too large, or that the real one lacks, and can choose the wrong order."], "caution": "Some of these results are doubtful; see the notes after them.", "values": {"formation_energy_eV_per_atom": -0.3, "energy_above_hull_meV_per_atom": 106, "cohesive_energy_eV_per_atom": 5.35, "band_gap_eV": 0.0, "states_at_fermi_level_per_eV_per_atom": 0.7, "unenhanced_sommerfeld_coefficient_mJ_per_K2_per_mol_of_atoms": 1.64, "density_g_per_cm3": 12.35, "volume_Å3_per_atom": 15.8, "magnetic_order": "ferrimagnetic", "kind_of_order_is_decided_in_this_method": true, "net_moment_μB_per_formula_unit": 1.55, "formation_energy_with_spin_orbit_eV_per_atom": -0.31, "band_gap_with_spin_orbit_eV": 0.0, "states_at_fermi_level_with_spin_orbit_per_eV_per_atom": 0.7, "dimensions_of_bonding": 3, "is_polar": false, "nearest_neighbours_Å": {"Cr–Cr": 2.44, "Cr–Ir": 2.62, "Hf–Ir": 2.97}, "neighbours": {"Hf": "3 Ir at 2.97 Å, 9 Cr (6 at 2.98 and 3 at 3.05 Å) and 4 Hf (3 at 3.13 and 1 at 3.17 Å)", "Cr": "4 Cr (2 at 2.44 and 2 at 2.61 Å), 2 Ir at 2.62 Å and 6 Hf (4 at 2.98 and 2 at 3.05 Å) [icosahedron]", "Ir": "6 Cr at 2.62 Å and 6 Hf at 2.97 Å [icosahedron]"}, "lowest_mixture_of_other_formulas": [{"formula": "Hf2Ir", "space_group": "Pnma", "share_of_atoms": 0.5, "formation_energy_eV_per_atom": -0.812, "structure_is_from": "OQMD"}, {"formula": "Cr", "share_of_atoms": 0.5}], "energy_above_that_mixture_meV_per_atom": 106}, "structure": {"cell": {"a": 5.05, "c": 8.583}, "sites": [["Hf", "4f", "1/3", "2/3", 0.0656], ["Cr", "6h", 0.8279, 0.6558, 0.25], ["Ir", "2a", 0, 0, 0]], "relaxed_in": "r²SCAN", "before_relaxation": {"source": "a calculated one, made by putting other elements into a structure from the Materials Project or the Crystallography Open Database and relaxing it with the learned potential PET-OMat", "space_group": "P6_3/mmc", "cell": {"a": 4.938, "c": 8.638}, "sites": [["Hf", "4f", "1/3", "2/3", 0.066], ["Cr", "6h", 0.8239, 0.6478, 0.25], ["Ir", "2a", 0, 0, 0]]}}, "notes_on_the_results": {"notes": ["In its magnetic order, a distortion strains the crystal by up to 2.6% and shifts atoms by up to 0.03 Å, which is averaged out in the structure that is given."]}, "run_times": {"relaxation_and_ground_state": ["Our DFT code, r²SCAN single point, 10 runs (12 atoms): from 13 s (320 k-points, light settings) to 86 s (320 k-points, spin-polarised, light settings) on 4 vCPUs, summing to 6.5 min.", "Our DFT code, r²SCAN single point, 26 runs (spin-polarised): from 13 s (12 atoms, 320 k-points, light settings) to 1.9 min (24 atoms, 160 k-points, light settings) on 16 vCPUs (AMD EPYC), summing to 17 min.", "Our DFT code, r²SCAN relaxation (12 atoms, 320 k-points, spin-polarised, 5 steps): 35 s on 4 vCPUs (Intel Xeon 6975P-C).", "Our DFT code, r²SCAN relaxation, 8 runs (spin-polarised): from 19 s (12 atoms, 320 k-points, 6 steps) to 99 s (24 atoms, 108 k-points, 11 steps) on 16 vCPUs (AMD EPYC), summing to 5.7 min.", "Our DFT code, r²SCAN single point (12 atoms, 320 k-points, spin-polarised, light settings): 79 s on 16 vCPUs (AMD EPYC).", "Our DFT code, r²SCAN single point (12 atoms, 75 k-points, spin-polarised): 43 s on 4 vCPUs (AMD EPYC).", "Our DFT code, r²SCAN single point with band energies (12 atoms, 600 k-points, bands at 222 k-points, spin-polarised): 65 s on 16 vCPUs (AMD EPYC).", "Our DFT code, r²SCAN single point with density of states (12 atoms, 108 k-points, 864-point k-mesh for the density of states, spin-polarised): 23 s on 16 vCPUs (AMD EPYC).", "Our DFT code, r²SCAN+SOC single point with density of states (12 atoms, 108 k-points, 864-point k-mesh for the density of states): 83 s on 16 vCPUs (AMD EPYC).", "Together these used 7.6 vCPU-hours."]}}